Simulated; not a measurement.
{"formula": "SrBiO3", "space_group": "P2_1/c", "property": "point defect", "of": {"defect": "Cl on O's site", "site": ["O", "4e", 0.3419, 0.0417, 0.2376]}, "method": {"name": "r²SCAN supercell at one k-point, searched from several starting structures in PBEsol, corrected for its size, and set against HSE06's band edges", "program": "VASP 6.6.1, with our DFT code for the band edges and the permittivity, and pydefect 0.10.1 for the correction", "known_error": "Twenty donors' levels were 0.15 eV from measured ones on average, but the seven deeper than 0.1 eV were 0.4 off and the worst 1.4; formation energies were 0.5 eV off for Schottky and Frenkel pairs, nearly all in halides, and a like calculation of neutral oxygen vacancies was 0.8 eV off."}, "notes": ["Only the nearest neighbours are listed, so longer bonds may be left out.", "The remaining notes are on the crystal's structure and ground state.", "With spin–orbit coupling a gap in r²SCAN is usually too narrow, so it needn't be nearer the real one than the gap without."], "caution": "Some of these results are doubtful; see the notes after them.", "values": {"host_band_gap_eV": 1.19, "stable_charges": [1, -1], "further_charges_may_be_stable": true, "transition_levels": [{"charges": "+1/-1", "above_valence_band_eV": 0.89, "below_conduction_band_eV": 0.3}], "formation_energy_with_fermi_level_at_valence_band_top_eV": {"+1": 1.92, "-1": 3.7}, "formation_energy_with_fermi_level_in_mid_gap_eV": 2.52, "growth_for_these_energies": {"chemical_potentials_from_elements_at_0_K_eV": {"Cl": -1.97, "O": -0.78}, "in_equilibrium_with": ["solid Sr₂Bi₂O₅ from the Materials Project", "solid SrBiO₂Cl from the Materials Project"]}}, "structure": {"cell": {"a": 5.947, "b": 6.128, "c": 10.363, "beta": 124.94}, "sites": [["Sr", "4e", 0.2366, 0.0502, 0.7507], ["Bi", "2a", 0, 0, 0], ["Bi", "2d", 0.5, 0, 0.5], ["O", "4e", 0.1298, 0.2154, 0.4413], ["O", "4e", 0.2345, 0.6932, 0.4476], ["O", "4e", 0.3419, 0.0417, 0.2376]], "relaxed_in": "r²SCAN", "starting_structure": "a measured one from the Crystallography Open Database"}, "ground_state": {"method": "r²SCAN", "program": "our DFT code", "energy_above_hull_meV_per_atom": 0, "magnetic_order": "none"}, "notes_on_the_results": {"notes": ["Charges from +1 to −1 were calculated, in a supercell of 80 atoms whose images lie 11.9 Å apart. There, at one mean-value k-point, away from Γ, VASP relaxed eleven defect structures with PBEsol, and then, with r²SCAN, the best at each charge that the defect held. A relaxation stops, often at its first step in the second functional, once it is predicted to gain under 4 meV more in the first or 8 meV in the second, and that gain is counted. One that runs out of steps may have up to 50 meV left. The size correction (after Kumagai and Oba) uses a static permittivity of 26 to 37 by axis. Of three sites it is on the one that is lowest at a charge of +1, by 0.05 and 0.22 eV in PBEsol. Its other charges were started only there, and on another site its levels may differ.", "Aligned by the mean electrostatic potential, HSE06's valence-band top lies 0.36 eV below r²SCAN's, and its conduction-band bottom 0.13 eV above r²SCAN's, whose gap is 0.70 eV with the supercell's settings. These values leave out spin–orbit coupling, which narrows the ground state's gap by 0.10 eV. Unless it is said below, a deep level stays put while those edges move, so its depth changes by that edge's shift.", "The level (+1/−1) is where those two charges cross, but the charge 0 may be stable between them, since not every starting structure settled in the search for a distortion that traps its electron. The charge of −1 may not be stable at all, since the state at a charge of 0 may lie lower.", "At a charge of +1, it has 2 Bi at 2.60 to 2.71 Å, 2 Sr at 2.70 to 2.91 Å and 1 O at 3.12 Å, where O had 2 Bi at 2.13 to 2.33 Å, 2 Sr at 2.50 to 2.60 Å and 1 O at 2.97 Å, and lies 0.3 Å off the site. At a charge of −1, it has 2 Sr at 2.63 to 2.82 Å, 2 Bi at 2.74 Å and 3 O at 3.03 to 3.18 Å, where O had 2 Bi at 2.13 to 2.33 Å, 2 Sr at 2.50 to 2.60 Å and 2 O at 2.97 to 3.20 Å, and lies 0.7 Å off the site.", "By these energies the crystal can't form from O₂ at 1000 K and 1 bar (−1.10 eV for O), so the growth that needs the least of that gas is taken, whether or not it is the best.", "Not every starting structure settled in the search for a distortion that traps an electron at a charge of +1, so a lower state at a charge of 0 may have been missed.", "These further numbers aren't settled. A state at a charge of 0 isn't counted, since a carrier might trap itself more deeply. If it is counted, then by r²SCAN's own states, at +1, 0 and −1, the metastable (+1/0) lies 0.24 eV below the conduction-band bottom.", "The remaining notes are on the crystal's structure and ground state.", "Learned potentials relaxed some other structures of this formula and put them higher, and DFT didn't calculate them, so one may still be lower.", "At its size, the gap in r²SCAN is typically 20 to 40% too narrow, by our tests, and can be under half the real one."]}, "run_times": {"this_property": ["Our DFT code, r²SCAN single point (20 atoms, 126 k-points): 7 s on 16 vCPUs (AMD EPYC).", "Our DFT code, HSE06 single point with band energies (20 atoms, 60 k-points, bands at 6 k-points): 3.0 min on 16 vCPUs (AMD EPYC).", "Our DFT code, r²SCAN single point with band energies (20 atoms, 75 k-points, bands at 4 k-points): 14 s on 4 vCPUs (AMD EPYC).", "Our DFT code, r²SCAN DFPT Γ-point phonons, permittivity and Born charges with their ground state (20 atoms, 72 k-points, further k-points of its own for the field's response): 92 s on 16 vCPUs (AMD EPYC).", "pydefect, finite-size charge corrections, 10 runs: 2 to 4 s each on 4 vCPUs (AMD EPYC), summing to 30 s.", "Its runs, timed or not, include those on the perfect crystal, and any on an element, but not those behind its hull of competing phases."]}}